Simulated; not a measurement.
{"formula": "ZrPd", "space_group": "Pm-3m", "property": "relaxed structure and formation energy", "method": {"name": "r²SCAN", "program": "dft", "known_error": "On alloys and other crystals with few anions or none in our tests, it missed measured formation enthalpies by 0.05 eV per atom and volumes by 1.5% on average. Its competing phases and elements may have used one too. Put on one zero, their energies agreed within 0.13 meV per atom in nine of ten, but about one magnetic run in fifty ended in another state."}, "notes": ["A learned potential took the relaxation's first steps, and DFT finished it. No distortion of lower symmetry was looked for, except any that an order of spins or orbitals brings, so the crystal may be unstable against one.", "The hull is built from a list of measured and predicted phases of these elements, in the same method. Most of those were relaxed by a learned potential and then loosely by DFT, which in a few left the potential's cell as it was.", "In our tests the cohesive energies of 22 transition metals missed by 0.4 eV per atom on average, and a compound carries its elements' errors in proportion.", "The states at the Fermi level are averaged over about 0.1 eV.", "A real form can lie above another if it is made at high pressure or temperature. DFT can also misrank two forms, as r²SCAN puts rutile above anatase, and hcp Co above bcc."], "caution": "Some of these results are doubtful; see the notes after them.", "structure": {"cell": {"a": 3.338}, "sites": [["Zr", "1a", 0, 0, 0], ["Pd", "1b", 0.5, 0.5, 0.5]], "relaxed_in": "r²SCAN", "before_relaxation": {"source": "a calculated one from the Materials Project", "space_group": "Pm-3m", "cell": {"a": 3.36}, "sites": [["Zr", "1a", 0, 0, 0], ["Pd", "1b", 0.5, 0.5, 0.5]]}}, "values": {"formation_energy_eV_per_atom": -0.576, "energy_above_hull_meV_per_atom": 103, "cohesive_energy_eV_per_atom": 5.47, "band_gap_eV": 0.0, "states_at_fermi_level_per_eV_per_atom": 1.08, "unenhanced_sommerfeld_coefficient_mJ_per_K2_per_mol_of_atoms": 2.56, "density_g_per_cm3": 8.82, "volume_Å3_per_atom": 18.6, "magnetic_order": "none", "dimensions_of_bonding": 3, "is_polar": false, "nearest_neighbours_Å": {"Zr–Pd": 2.89}, "neighbours": {"Zr": "8 Pd at 2.89 Å and 6 Zr at 3.34 Å", "Pd": "8 Zr at 2.89 Å and 6 Pd at 3.34 Å"}, "lowest_mixture_of_other_formulas": [{"formula": "Zr7Pd10", "space_group": "Cmce", "share_of_atoms": 0.654, "formation_energy_eV_per_atom": -0.75, "structure_is_by_analogy": true}, {"formula": "Zr2Pd", "space_group": "I4/mmm", "share_of_atoms": 0.346, "formation_energy_eV_per_atom": -0.49, "structure_is_from": "the Materials Project"}], "energy_above_that_mixture_meV_per_atom": 84}, "measured": ["Measured on ZrPd (Cm): formation enthalpy -122.6 kJ/mol (high-temperature mixing calorimetry at 1400 K).", "Measured on ZrPd (Cm): formation enthalpy -122.6 kJ/mol, or -0.6353 eV/atom (high-temperature mixing calorimetry at 1400 K)."], "notes_on_the_results": {"notes": ["In a separate calculation of its elastic constants at 0 K, a strain lowered the structure's energy, so it came out mechanically unstable. These values are for it undistorted.", "The formation energy is relative to ω-Zr (lower in r²SCAN than its usual form) and fcc Pd (ferromagnetic in r²SCAN, unlike the real metal; the moments lower it by about 10 meV per atom).", "The crystal lies 103 meV per atom above another structure of this formula, one from the Materials Project in space group Cmcm. That structure has a formation energy of −0.680 eV per atom and 19.0 Å³ per atom, and is listed with 4 atoms in its primitive cell. On its own mesh of k-points, that structure's gap is zero in r²SCAN. The Materials Project or the COD lists a sample in that space group.", "The relaxed crystal is itself among the listed phases, one from the Materials Project, and the Materials Project or the COD lists a sample in its space group.", "No lower state came from starting with parallel or opposed spins."]}, "run_times": {"relaxation_and_ground_state": ["r²SCAN single point, 13 runs: from 4 s (2 atoms, 256 k-points, spin-polarised) to 14 s (4 atoms, 1,024 k-points, spin-polarised, light settings) on 4 vCPUs, summing to 1.7 min.", "r²SCAN relaxation, 2 runs (2 atoms): 7 s (2,916 k-points, 5 steps) and 9 s (5,488 k-points, 4 steps) on 4 vCPUs (AMD EPYC).", "r²SCAN single point with band energies (2 atoms, 1,372 k-points, bands at 204 k-points): 6 s on 4 vCPUs (AMD EPYC).", "Together these used 8.4 vCPU-minutes."]}}